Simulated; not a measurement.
{"film": "amorphous Ga–Zn oxide (Ga:Zn = 1:5)", "defect": "one H in an oxygen vacancy", "method": "Plane-wave PAW DFT in VASP 6.6.1, with the potentials In_d, Ga_d_GW, Zn, O and H, at 450 eV, in a periodic amorphous cell of about 72 metal atoms, made self-consistent at the one k-point (¼, ¼, ¼). Each run begins with a rough one in PBEsol, which in a charged cell gives a BRMIX warning, as it starts from neutral atoms. Every run is a single point at a structure that r²SCAN relaxed in our DFT code, in a cell that a learned potential had quenched. A defect's structure is a minimum from a search about one site. It needn't be the lowest there, nor its charge the stable one. The cell has one defect for about 100 O, and a uniform background cancels any charge. Its O are matched to the perfect film's by the least movement, which also names any vacant site, and a distance from the defect is from the nearest of that site and its H. r²SCAN and LAK are meta-GGAs, and HSE06 is a screened hybrid. A shift is a core electron's binding energy, as XPS sees it, less its element's mean in the perfect cell. An initial-state shift has no hole, and is that of the depth of r²SCAN's 1s level, for the metals too. A shift with the hole comes from the cost in total energy of taking an electron from one atom's O 1s, In 3d, Ga 2p or Zn 2p shell and out of the cell, while the valence electrons relax, without spin, and the atoms and the other core electrons are held. That cost less the 1s level's depth is set against its mean over eight O, or two atoms of that metal, drawn at random from the perfect cell, and the difference is added to the initial-state shift. A defect's cell is aligned with the perfect one on the levels of the half of the atoms that lie furthest from the defect. The atoms described are any hydroxyl's O, the nearest metal to any H on metal and, where electrons are trapped, the nearby metal or pair of metals whose spheres gain most s electrons in r²SCAN. Beside an H, those must also match the metals that hold the electrons in our DFT code. If that leaves no O or no metal, the most changed one is added, which is that within 4 Å whose 1s level the defect moves most, up or down. In, Ga and Zn count as bonded to O within 2.65, 2.35 and 2.5 Å, and to H within 2.45, 2.2 and 2.25, and H to O within 1.3.", "film's_making": "The film is modelled by 7 cubic, periodic and stoichiometric cells of 150 atoms, with no surface and no hydrogen of their own. A learned potential cooled each from a melt, at 30 K/ps from 1,900 to 700 K, at no pressure. Most compositions were cooled more slowly, but those like this one then tend to crystallise. 1 more of this film's cells was dropped for beginning to crystallise. r²SCAN relaxed the cells to zero pressure, though a cube keeps a shear stress of about 1 GPa, and aged them: it put a vacancy (neutral, and +2) or a proton at each O, or a hydride beside each metal atom, relaxed, undid that and relaxed again, and kept any form that was over 0.04 eV lower with no O–O or metal–metal bond. A wider search can still find lower ones. A sputtered or ALD film isn't made so, and its structure may differ.", "known_errors": "An initial-state shift can have the wrong sign beside a defect: in our first 450 or so defects, r²SCAN's hole added 0.4 to 1.0 eV at a hydroxyl, and took 0.3 to 1.0 eV from a metal with trapped electrons, 0.2 ± 0.1 from a hydride's metal and 0.1 ± 0.2 from an O beside a vacancy. Beside a charged defect that was alone, with no free carriers, the shifts would be roughly 0.2 eV higher for each positive charge and lower for each negative one, which can be 100% of them, and that isn't added. The few drawn atoms leave the zero of the shifts with a hole unsure by about 0.04 eV, or 8% of a shift of 0.5 eV. In five defects' cells, a cutoff of 600 eV or four k-points moved r²SCAN's shifts by at most 0.01 eV, or 2% of their mean size. Between gases, such shifts were within about 5% of those of PySCF with all electrons, though each metal had only two or three gases. No larger cell was tried, and no second code has repeated a film.", "lab_check": "Against hydroxyls' measured O 1s shifts in eight crystalline hydroxides and oxyhydroxides, r²SCAN's were 14% (0.16 eV) off on average, mostly too small, which passes our bar of 25%. LAK's and HSE06's were 12% off. In amorphous InGaZnO₄, ZnGa₂O₄ and ZnAl₂O₄, seven separations of O 1s from a metal's line, less the same in that metal's own oxide, were 92% (0.23 eV) off in r²SCAN, which misses that bar, though the sources themselves scatter by 0.1 to 0.3 eV. The shifts of metal–metal bonds in GaSe and InSe had the right sign and were 33% too small, but are too few for a test. No shift at a vacancy or a hydride was checked.", "series": "XPS shifts: single H atoms in oxygen vacancies in amorphous Ga–Zn oxide (Ga:Zn = 1:5)", "cell": {"name": "cell 5, site 81", "atoms_with_no_defect": "Ga12 Zn60 O78", "side_Å": 12.34, "film's_density_g/cm³": 5.27}, "charge": "−1", "hydrogen_is": "H on metal", "metals_about_the_vacant_site_in_the_perfect_film": "GaZn2", "atoms_within_4_Å_of_the_defect_or_described_below,_by_their_numbers_in_this_cell,_xyz_in_Å": "the vacant site: 1.92 -0.80 0.46; H 149: 0.00 0.00 0.00; Ga 3: 2.49 0.37 1.08; Zn 30: 2.93 -2.11 0.73; Zn 59: -0.82 -0.45 1.39; Zn 48: 0.99 -1.10 -0.91; O 100: -0.55 -2.46 -0.55; Zn 29: 0.93 2.00 -1.36; O 143: 1.63 1.99 0.54; O 73: -0.86 2.43 -0.66; O 98: -2.58 -0.50 0.57; O 138: 1.14 0.39 -2.43; Zn 26: -2.46 1.23 -0.54; Zn 16: -0.21 2.54 1.18; O 145: -0.56 1.08 2.53; O 87: 2.26 0.70 2.97; O 103: 4.01 -1.65 2.35; O 148: 1.60 -3.71 0.93; O 131: 1.87 -2.58 -1.94; Zn 38: -2.25 -1.73 -0.95; O 144: 4.35 0.92 1.03; O 74: -2.28 -0.05 -2.17; O 133: -0.34 -2.01 2.47; Ga 10: -0.16 -3.18 1.09; Zn 32: -0.60 -0.11 -3.25; O 140: 4.26 -3.06 -0.33; Zn 66: 5.49 -0.66 1.55; Zn 34: 3.53 -0.45 3.89; Zn 45: 1.66 -4.28 -1.07; Zn 35: 3.77 -2.72 -2.30", "about_this_form": ["Its H is bonded as at charge +1, and metals nearby trap the two further electrons. Except in Ga-rich films with no In, such forms nearly always lie over their site's form at +1 in HSE06, even with the Fermi level at the conduction edge."], "atoms": [{"line": "O 1s of atom 100", "is": "the most changed O within 4 Å", "neighbours_(and_how_many_O_each_metal_has)": "Ga at 1.83 Å (4 O), Zn at 1.90 Å (4 O), Zn at 2.09 Å (3 O)", "from_the_defect_Å": 2.58, "in_the_perfect_film": "Ga at 1.85 Å (4 O), Zn at 1.91 Å (4 O), Zn at 1.98 Å (4 O), Zn at 2.40 Å (4 O)", "moved_from_there_Å": 0.52, "initial-state_shift_in_r²SCAN_eV": -0.54, "of_which_the_change_from_the_perfect_film_eV": -0.54, "shift_with_the_hole_eV": {"r²SCAN": -0.6, "LAK": -0.58, "HSE06": -0.62}}, {"line": "Zn 2p of atom 59", "is": "the nearest metal to an H on metal", "neighbours": "O at 1.93, 1.94 and 1.95 Å; H at 1.68 Å; nearest metal Ga at 2.82 Å", "from_the_defect_Å": 1.68, "in_the_perfect_film": "O at 1.91, 1.91, 1.91 and 2.40 Å; nearest metal Ga at 2.73 Å", "moved_from_there_Å": 0.3, "initial-state_shift_in_r²SCAN_eV": 0.06, "of_which_the_change_from_the_perfect_film_eV": -0.23, "shift_with_the_hole_eV": {"r²SCAN": -0.25, "LAK": -0.3, "HSE06": -0.29}}, {"line": "Ga 2p of atom 3", "is": "a metal with a share of the trapped electrons", "neighbours": "O at 1.91, 1.93 and 1.94 Å; nearest metal Zn at 2.54 Å", "from_the_defect_Å": 1.44, "in_the_perfect_film": "O at 1.79, 1.85, 1.86 and 1.88 Å; nearest metal Zn at 3.00 Å", "moved_from_there_Å": 0.38, "s_electrons_gained_in_r²SCAN": 0.1, "initial-state_shift_in_r²SCAN_eV": 0.16, "of_which_the_change_from_the_perfect_film_eV": 0.27, "shift_with_the_hole_eV": {"r²SCAN": -0.35, "LAK": -0.33, "HSE06": -0.4}}, {"line": "Zn 2p of atom 30", "is": "a metal with a share of the trapped electrons", "neighbours": "O at 1.95, 2.01 and 2.09 Å; nearest metal Ga at 2.54 Å", "from_the_defect_Å": 1.67, "in_the_perfect_film": "O at 1.91, 1.93, 1.97 and 2.04 Å; nearest metal Zn at 3.02 Å", "moved_from_there_Å": 0.28, "s_electrons_gained_in_r²SCAN": 0.05, "initial-state_shift_in_r²SCAN_eV": 0.52, "of_which_the_change_from_the_perfect_film_eV": 0.84, "shift_with_the_hole_eV": {"r²SCAN": -0.05, "LAK": -0.08, "HSE06": -0.09}}], "other_atoms_within_4_Å": {"columns": "the atom (and its neighbours), its distance from the defect in Å, its initial-state shift in r²SCAN, and the change in that from the perfect film, in eV", "rows": ["Zn 48 (3 O and 1 H, was 4 O) 1.68 0.63 0.81", "Zn 29 (4 O) 2.59 -0.08 -0.16", "O 143 (GaZn3) 2.63 0.08 -0.20", "O 73 (Zn4) 2.66 -0.52 -0.10", "O 98 (Zn4) 2.69 -0.29 -0.17", "O 138 (Zn4) 2.71 0.40 -0.28", "Zn 26 (5 O) 2.80 -0.42 0.03", "Zn 16 (4 O) 2.81 0.16 -0.01", "O 145 (GaZn3) 2.81 0.03 -0.29", "O 87 (Ga2Zn) 2.95 0.04 -0.19", "O 103 (Zn4) 2.95 -0.23 -0.12", "O 148 (GaZn3) 2.96 0.20 -0.12", "O 131 (Zn4) 2.99 -0.13 -0.02", "Zn 38 (4 O) 3.00 -0.19 -0.22", "O 144 (GaZn3) 3.04 0.17 -0.17", "O 74 (Zn5) 3.15 -0.36 -0.04", "O 133 (GaZn2) 3.20 -0.10 0.00", "Ga 10 (4 O) 3.21 -0.07 -0.16", "Zn 32 (4 O) 3.31 -0.30 -0.08", "O 140 (Zn4) 3.35 -0.65 -0.08", "Zn 66 (4 O) 3.74 0.11 -0.04", "Zn 34 (4 O) 3.80 -0.12 -0.09", "Zn 45 (4 O) 3.81 -0.12 -0.02", "Zn 35 (4 O) 3.84 -0.34 -0.01"]}, "initial-state_shifts_in_r²SCAN_of_the_cell's_77_O": {"mean_change_from_the_perfect_film_of_the_14_within_4_Å_eV": -0.17, "greatest_eV": {"here": 0.79, "at_the_same_sites_in_the_perfect_film": 0.86}, "number_over_+0.8_eV": {"here": 0, "at_the_same_sites_in_the_perfect_film": 2}}, "rough_addition_to_the_shifts_beside_the_defect_if_it_were_alone,_with_no_background_or_free_carriers,_as_a_point_charge_in_the_film's_calculated_static_permittivity_eV": -0.25, "mean_seconds_for_one_hole_on_16_vCPUs,_with_the_last_two_starting_from_r²SCAN's_orbitals": {"the start in PBEsol": 162, "r²SCAN": 208, "LAK": 304, "HSE06": 1943}, "run_times": ["r²SCAN ground state, with core levels and field gradients, in VASP, 2 runs (150 atoms): 395 to 775 s each on 16 vCPUs (AMD EPYC).", "single points with a core hole in r²SCAN, then LAK, then HSE06, in VASP, 4 runs (150 atoms): 1,803 to 3,894 s each on 16 vCPUs (AMD EPYC, Intel Xeon).", "LAK ground state, with core levels and field gradients, in VASP (150 atoms): 472 s on 16 vCPUs (Intel Xeon).", "HSE06 ground state, with core levels and field gradients, in VASP (150 atoms): 2,420 s on 16 vCPUs (AMD EPYC)."]}